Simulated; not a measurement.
{"formula": "VP2", "space_group": "C2/m", "property": "Seebeck coefficient against doping and temperature", "of": {"carriers": "electrons"}, "method": {"name": "Boltzmann equation at a constant relaxation time, on HSE06's bands with spin–orbit coupling, as our own script fitted them to its levels and r²SCAN's", "program": "The DFT code and BoltzTraP2 26.3.1", "known_error": "In our tests on five undoped semimetals at 300 K, it had the wrong sign in two, and missed the measured coefficients by 8 to 79 μV/K, while it gave another, Fe₂VAl, a false gap of about 1 eV. In later tests with the DFT code on ScAs and WSi₂, whose bands overlap by over 1 eV, it had the right signs, and missed their small coefficients by up to 7 μV/K. Our only test on a doped crystal whose bands overlap by over 0.1 eV in r²SCAN was Cu₃SbSe₄, which is really a semiconductor, and there it missed measured coefficients by up to 370 μV/K."}, "notes": ["BoltzTraP2 interpolated the bands from 633 k-points that symmetry leaves distinct, and misses further points near the edges by about 5 meV.", "Each mass is that of one parabolic band with as many electrons and the same conductivity or Seebeck coefficient. Those are of the electrons alone, and count the undoped crystal's own among them.", "The values without an axis are for grains of all orientations side by side. In so low a symmetry the axes are the conductivity's principal ones, which are found anew at each doping and temperature.", "While one sign of carrier conducts, the coefficient depends on how the relaxation time changes with energy, and not on its length. The second set of values has scattering in proportion to the density of states, which in doped crystals missed measurements by more, nearly always falling short, and sometimes had the wrong sign. Among undoped semimetals it had the measured sign in CoSi, NbP, NbAs, TaAs and ScAs, but on r²SCAN's bands not in Fe₂VAl.", "Doping only moves the Fermi level in the static crystal's bands, which is crude at 10²¹ per cm³. Phonon drag and polarons are left out, and whether the crystal can be so doped or so heated isn't calculated."], "caution": "Some of these results are doubtful; see the notes after them.", "values": {"net_doping_per_cm3": [1e+18, 1e+19, 1e+20, 1e+21], "seebeck_coefficient_microvolt_per_K": {"300 K": [-5, -6, -18, -26], "600 K": [-15, -16, -29, -49], "900 K": [-16, -18, -28, -62]}, "seebeck_coefficient_with_scattering_by_density_of_states_microvolt_per_K": {"300 K": [-34, -34, -31, 16], "600 K": [-39, -39, -35, 18], "900 K": [-32, -32, -29, 9]}, "seebeck_coefficient_by_axis_microvolt_per_K": {"best conducting": {"300 K": [-27, -28, -32, -21], "600 K": [-54, -54, -58, -41], "900 K": [-64, -64, -67, -57]}, "second": {"300 K": [20, 19, 0, -30], "600 K": [27, 25, 7, -54], "900 K": [34, 32, 18, -63]}, "third": {"300 K": [83, 82, 60, -67], "600 K": [110, 109, 92, -110], "900 K": [104, 103, 88, -102]}}, "conductivity_over_relaxation_time_1e18_per_ohm_m_s": {"300 K": [27, 27, 28, 67], "600 K": [32, 32, 33, 64], "900 K": [38, 38, 39, 62]}, "conductivity_over_relaxation_time_by_axis_1e18_per_ohm_m_s": {"best conducting": {"300 K": [54, 54, 61, 150], "600 K": [62, 62, 68, 140], "900 K": [71, 72, 76, 130]}, "second": {"300 K": [17, 17, 16, 36], "600 K": [20, 20, 20, 35], "900 K": [26, 26, 25, 34]}, "third": {"300 K": [9.0, 8.8, 6.8, 14], "600 K": [12, 12, 10, 15], "900 K": [17, 17, 16, 18]}}, "undoped_seebeck_coefficient_microvolt_per_K": {"300 K": -5, "600 K": -15, "900 K": -16}, "undoped_seebeck_coefficient_with_scattering_by_density_of_states_microvolt_per_K": {"300 K": -34, "600 K": -39, "900 K": -32}, "undoped_seebeck_coefficient_by_axis_microvolt_per_K": {"best conducting": {"300 K": -27, "600 K": -54, "900 K": -64}, "second": {"300 K": 21, "600 K": 27, "900 K": 34}, "third": {"300 K": 84, "600 K": 110, "900 K": 105}}, "undoped_conductivity_over_relaxation_time_1e18_per_ohm_m_s": {"300 K": 27, "600 K": 32, "900 K": 38}, "undoped_conductivity_over_relaxation_time_by_axis_1e18_per_ohm_m_s": {"best conducting": {"300 K": 54, "600 K": 62, "900 K": 71}, "second": {"300 K": 17, "600 K": 20, "900 K": 26}, "third": {"300 K": 9.0, "600 K": 12, "900 K": 17}}, "undoped_carriers_of_each_sign_per_cm3": {"300 K": 1.4e+20, "600 K": 1.9e+20, "900 K": 2.8e+20}, "fermi_level_above_the_conduction_band_bottom_eV": {"300 K": [0.21, 0.22, 0.24, 0.46], "600 K": [0.22, 0.23, 0.25, 0.44], "900 K": [0.23, 0.23, 0.25, 0.42]}, "conductivity_mass_in_electron_masses": {"300 K": [0.2, 0.2, 0.22, 0.42], "600 K": [0.24, 0.24, 0.25, 0.44], "900 K": [0.3, 0.31, 0.32, 0.49]}, "seebeck_mass_in_electron_masses": {"300 K": [0.45, 0.45, 0.51, 0.86], "600 K": [0.55, 0.55, 0.58, 0.86], "900 K": [0.65, 0.65, 0.68, 0.87]}, "highest_power_factor_over_relaxation_time_1e10_W_per_m_K2_s": {"300 K": 4.6, "600 K": 15, "900 K": 24}, "doping_at_that_power_factor_per_cm3": {"300 K": 6e+20, "600 K": 9e+20, "900 K": 1e+21}, "seebeck_coefficient_at_that_power_factor_microvolt_per_K": {"300 K": -30, "600 K": -50, "900 K": -62}, "overlap_of_these_bands_eV": 0.33}, "structure": {"cell": {"a": 8.41, "b": 3.111, "c": 7.157, "beta": 119.19}, "sites": [["V", "4i", 0.1564, 0, 0.1983], ["P", "4i", 0.1428, 0, 0.5302], ["P", "4i", 0.3992, 0, 0.0968]], "relaxed_in": "r²SCAN", "starting_structure": "a calculated one from the Materials Project"}, "ground_state": {"method": "r²SCAN", "program": "dft", "energy_above_hull_meV_per_atom": 0, "magnetic_order": "none"}, "notes_on_the_results": {"notes": ["The bands are r²SCAN's, corrected by a fit to HSE06's own levels at 99 k-points. Near the edges the fit misses a point that is left out of it by about 15 meV, on average.", "The bands have an overlap of 0.33 eV, against an overlap of 0.29 eV in r²SCAN with spin–orbit coupling. A narrow gap or an overlap can change much with the method, and these results with it.", "Within 0.3 eV of their bottom, the conduction bands have minima at a point near k = (0.01, 0.04, −0.5) (2 valleys) and at a point near k = (0.86, 0.1, 0.1) (4 valleys, 0.23 eV higher). Here k is in the reciprocal axes of the conventional cell. Near the valence band's top the fit misses one of HSE06's own levels by 34 meV. Valleys with a barrier of under 15 meV between them count as one.", "If the real crystal has a gap, even HSE06 may leave it too narrow or closed, since the structure was relaxed without one, which can move the bonds that set it.", "The undoped crystal's own electrons and holes change the coefficient by 10 μV/K or more up to 10²⁰ per cm³ at 300 K, up to 10²⁰ at 600 K and up to 10²¹ at 900 K, and the second set's often at heavier doping and lower temperature too. Those values hang on the overlap, and on giving electrons and holes the same relaxation time.", "The undoped values hang on the overlap, and the coefficient above all on the assumption that electrons and holes have the same relaxation time.", "The highest power factor is sought among the dopings of 10¹⁷ to 10²¹ per cm³ that give the coefficient the carriers' own sign, and leave the Fermi level within 0.5 eV of the overlap. At 900 K it is still rising at one of those limits. At 300, 600 and 900 K its coefficient is under 100 μV/K in size, so the carriers' own conduction of heat would leave a poor thermoelectric."]}, "run_times": {"this_property": ["r²SCAN+SOC single point with band energies, 8 runs (6 atoms, 756 k-points): from 13 s (bands at 31 k-points) to 21 s (bands at 152 k-points) on 16 vCPUs (AMD EPYC), summing to 2.1 min.", "Gaussian-process model of a hybrid's correction to the bands, 4 runs: 2 to 3 s each on 4 vCPUs (AMD EPYC), summing to 9 s.", "HSE06+SOC single point with band energies, 3 runs (6 atoms, 100 k-points, light settings): from 5.8 min (bands at 20 k-points) to 8.0 min (bands at 28 k-points) on 16 vCPUs (AMD EPYC), summing to 20 min.", "BoltzTraP2, band interpolation and Boltzmann transport (6 atoms, 6 bands, 633 irreducible k-points): 11 s on 4 vCPUs (AMD EPYC).", "BoltzTraP2, band interpolation and search for valleys (6 atoms, 6 bands, 633 irreducible k-points): 10 s on 4 vCPUs (AMD EPYC).", "Together these used 6.0 vCPU-hours."]}}